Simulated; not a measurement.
{"formula": "C8H15F3N4O4", "space_group": "P2_1", "property": "refractive index and optical absorption", "method": {"name": "r²SCAN+rVV10 by independent particles, moved to HSE06's gap, without excitons, local fields, phonons or spin–orbit coupling", "program": "dft", "known_error": "In our tests on three crystals of molecules or rare-gas atoms the refractive index was 6 to 9% too high, partly because their relaxed cells are denser than the measured ones."}, "notes": ["Local fields, which are strong in a molecule or a molecular ion, would lower the index most along its bonds, and can halve the birefringence, though they hardly changed a carbonate's.", "The onsets rest on HSE06's gap, which is too narrow in such crystals, and leave out excitons, which lower a real edge and so take back much of that error, or reverse it. In our two tests, that gap lay 0.3 and 0.4 eV above the measured edge of absorption.", "Coordinates of k are in the reciprocal axes of the conventional cell.", "The remaining notes are on the crystal's structure and ground state.", "In a crystal of molecules, the gap in r²SCAN+rVV10 was typically 35 to 45% narrower than by G₀W₀ in our tests."], "structure": {"cell": {"a": 10.472, "b": 5.642, "c": 10.346, "beta": 105.54}, "sites": [["C", "2a", 0.0006, 0.0005, 0.2526], ["C", "2a", 0.0797, 0.8998, 0.161], ["C", "2a", 0.1633, 0.2003, 0.7236], ["C", "2a", 0.214, 0.0224, 0.1905], ["C", "2a", 0.2846, 0, 0.0801], ["C", "2a", 0.3034, 0.6327, 0.565], ["C", "2a", 0.3369, 0.7526, 0.0634], ["C", "2a", 0.3588, 0.4418, 0.4862], ["H", "2a", -0.0108, 0.1918, 0.2373], ["H", "2a", 0.0231, 0.6175, 0.3968], ["H", "2a", 0.0236, 0.9305, 0.0566], ["H", "2a", 0.0535, 0.974, 0.3578], ["H", "2a", 0.1086, 0.9335, 0.5907], ["H", "2a", 0.0919, 0.7082, 0.1744], ["H", "2a", 0.1982, 0.4691, 0.8571], ["H", "2a", 0.1992, 0.2125, 0.2029], ["H", "2a", 0.216, 0.049, 0.9842], ["H", "2a", 0.2785, 0.9592, 0.2856], ["H", "2a", 0.3142, -0.0328, 0.7271], ["H", "2a", 0.3631, 0.2326, 0.809], ["H", "2a", 0.3552, 0.3436, 0.0915], ["H", "2a", 0.4526, 0.1525, 0.0391], ["H", "2a", 0.4596, 0.1565, 0.2004], ["O", "2a", 0.1895, 0.704, 0.5076], ["O", "2a", 0.252, 0.59, 0.0306], ["O", "2a", 0.3757, 0.6908, 0.6768], ["O", "2a", 0.4595, 0.7277, 0.0829], ["N", "2a", 0.0739, 0.0706, 0.6364], ["N", "2a", 0.132, 0.403, 0.7739], ["N", "2a", 0.2878, 0.122, 0.7649], ["N", "2a", 0.3953, 0.1733, 0.1058], ["F", "2a", 0.2896, 0.2384, 0.4804], ["F", "2a", 0.3476, 0.5087, 0.3586], ["F", "2a", 0.4864, 0.3918, 0.5429]], "relaxed_in": "r²SCAN+rVV10", "starting_structure": "a measured one from the Crystallography Open Database"}, "values": {"refractive_index_at_long_wavelengths": 1.56, "electronic_permittivity": 2.43, "refractive_index_at_589_nm": 1.57, "refractive_index_at_589_nm_by_polarisation": {"at 14° from c": 1.51, "along b": 1.56, "at 30° from a": 1.64}, "birefringence_at_long_wavelengths": 0.124, "birefringence_at_589_nm": 0.131, "abbe_number": 60, "onset_of_direct_absorption_at_1_per_μm_eV": 6.58, "onset_above_band_gap_eV": 0.01, "onset_of_direct_absorption_at_10_per_μm_eV": 7.1, "direct_absorption_at_589_nm_per_μm": 0, "efficiency_of_an_ideal_solar_cell_0.5_μm_thick_by_direct_absorption_percent": 0.0}, "ground_state": {"method": "r²SCAN+rVV10", "program": "dft", "energy_above_hull_meV_per_atom": 174, "magnetic_order": "none"}, "notes_on_the_results": {"notes": ["Every transition is moved up by 1.24 eV, which makes the least direct gap 6.58 eV, as in HSE06. That is also its band gap, to within 0.02 eV.", "The transition across r²SCAN+rVV10's least direct gap, at the zone-boundary point k = (0, 0.5, 0), is weak: its Kane energy 2|p|²/m is 0.09 eV, as a mean over polarisations. Several states lie at each end, and the Kane energy is summed over those at one end. The first transition at that point whose mean Kane energy is 1 eV or more lies 0.84 eV higher.", "Some polarisation reaches 1 per μm at 6.58 eV, and at 6.75 eV all of them do, a spread of 0.16 eV. The first polarisation lies along b and the last at 32° from c, 90° apart.", "Up to 14 eV, the mean ε₂, smoothed by 0.1 eV, has peaks of 3.5 at 7.8 eV and 1.9 at 10.6 eV.", "The remaining notes are on the crystal's structure and ground state.", "Its volume ends 6% smaller than in the measured structure from which it began. The calculation leaves out thermal and zero-point expansion."]}, "run_times": {"this_property": ["HSE06 single point with band energies (68 atoms, 12 k-points, bands at 7 k-points): 78 s on 16 vCPUs (Intel Xeon).", "r²SCAN+rVV10 single point with independent-particle optics (68 atoms, 32 k-points, 16-point k-mesh for the optics, 264 bands, k·p interpolation between the k-points): 77 s on 16 vCPUs (Intel Xeon).", "r²SCAN+rVV10 single point with independent-particle optics (68 atoms, 32 k-points, 1 k-point for the optics, 105 empty bands): 83 s on 16 vCPUs (Intel Xeon).", "Together these used 63 vCPU-minutes."]}}